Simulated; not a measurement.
{"formula": "Y2OS2", "space_group": "P2_1/c", "property": "large polarons", "method": {"name": "r²SCAN, by Fröhlich's model and Feynman's solution of it, from the band masses, the Born charges and the vibrations at Γ", "program": "dft", "known_error": "In our tests on six simple semiconductors and halides, the electrons' coupling lay within 20% of the value that follows from measurements in five (listed by Devreese, arXiv:cond-mat/0004497) and was half of it in CuCl (whose measured phonon we took from memory), and holes, edges of d or f bands and compounds of Pb, Bi or Po weren't tested."}, "notes": ["Masses are in electron masses, at the polar phonons' energy from each band edge, and α is the Fröhlich coupling. The model leaves out short-range forces, which can trap a carrier whatever its α.", "Here k is in the reciprocal vectors of the cell that is given.", "The remaining notes are on the crystal's structure and ground state.", "The gap in r²SCAN is typically 20 to 30% too narrow, by our tests."], "structure": {"cell": {"a": 8.282, "b": 6.89, "c": 6.866, "beta": 99.48}, "sites": [["Y", "4e", 0.0757, 0.1444, 0.3217], ["Y", "4e", 0.3612, 0.5541, 0.2497], ["O", "4e", 0.1166, 0.0872, 0.6494], ["S", "4e", 0.1801, 0.6335, 0.5758], ["S", "4e", 0.4241, 0.2234, 0.4694]], "relaxed_in": "r²SCAN", "starting_structure": "a measured one from the Crystallography Open Database"}, "values": {"electron_frohlich_coupling": 3.23, "electron_polaron_binding_meV": 157, "electron_polaron_mass_m_e": null, "hole_frohlich_coupling": 2.11, "hole_polaron_binding_meV": 102, "hole_polaron_mass_m_e": 1.8, "mean_longitudinal_polar_phonon_meV": 47}, "ground_state": {"method": "r²SCAN", "program": "dft", "energy_above_hull_meV_per_atom": 11, "magnetic_order": "none"}, "notes_on_the_results": {"notes": ["ε∞ is 5.72 and ε₀ is 16.6, and 1/ε∞ − 1/ε₀, as a mean over directions, is 0.114. The longitudinal polar modes that screen most lie between 34 and 62 meV.", "Electrons, at a point near k = (0.43, 0.34, 0): the conductivity mass is 2.5, and α uses ⟨√m⟩² = 2.6. Summed over the polar modes, α is 3.23, and with a mean phonon of 47 meV the length √(ħ/2mω) is 5.6 Å. The polaron is bound by 157 meV, and its mass is 6.3. With the band's anisotropy, the coupling adds to the polaron's mass, to first order, as α = 4.11 would in a round band. By direction and band, the masses run from about 1.2 to 15 or more, so one mass stands for them only roughly. So heavy a carrier, with so short a length, may really be a small polaron, which this model doesn't describe. The band is no ellipsoid, and by a rough estimate its warping could change the polaron's mass by over a fifth. So the polaron's mass counts as no value.", "Holes, at Γ: the conductivity mass is 1.1, and α uses ⟨√m⟩² = 1.1. Summed over the polar modes, α is 2.11, and with a mean phonon of 47 meV the length √(ħ/2mω) is 8.5 Å. The polaron is bound by 102 meV, and its mass is 1.8. With the band's anisotropy, the coupling adds to the polaron's mass, to first order, as α = 2.67 would in a round band. By direction and band, the masses run from about 0.37 to 2.3 or more, so one mass stands for them only roughly.", "Each band within 0.12 eV of an edge is calculated out to 0.4 Å⁻¹ from it, and interpolated smoothly between the calculated directions. The conductivity mass is from the carriers' mean squared speed in those bands, by Boltzmann's weights. Their kT is set to two fifths of the phonons' energy, so that a parabolic band's current would be carried at that energy.", "For the coupling and the range of masses, a band is taken as a parabola in each direction, which understates α and the polaron's mass where it flattens further out. Where it doesn't reach the phonons' energy, the parabola is fitted where it comes nearest to that, and is rough. In the coupling, a split-off band counts by its Boltzmann factor at 300 K, or is left out if it's over 0.04 eV away and flat in some direction. A polaron's mass is the conductivity mass times the factor that Feynman's whole solution gives for the ellipsoid that best fits its band."]}, "run_times": {"this_property": ["r²SCAN DFPT Γ-point phonons, permittivity and Born charges with their ground state (20 atoms, 24 k-points, further k-points of its own for the field's response): 55 s on 16 vCPUs (AMD EPYC).", "r²SCAN single point with band energies, 2 runs (20 atoms, 24 k-points): 16 s (bands at 105 k-points) and 28 s (bands at 393 k-points) on 16 vCPUs (AMD EPYC).", "r²SCAN single point with band energies, 2 runs (20 atoms, 24 k-points): 10 s (bands at 1 k-point) and 1.8 min (bands at 169 k-points) on 4 vCPUs.", "Together these used 34 vCPU-minutes."]}}